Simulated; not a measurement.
{"formula": "CeCoF6", "space_group": "R-3m", "property": "magnetic ordering temperature, exchange couplings and magnons", "method": {"name": "r²SCAN+U (U = 1 eV on Ce and 2.3 eV on Co) fit to collinear orders' energies, with a classical Monte Carlo", "program": "The DFT code and UppASD 6.0.2", "known_error": "On oxides and fluorides with a U it was mostly too low, and came within a quarter of the measured ordering temperature for 7 of 9 in our first test but only 1 of 11 in a second, where it gave 0.1 to 2 times the measured one, and it was far too high for a ferromagnetic iodide."}, "notes": ["These values belong to the calculated collinear order, which may well not be the real one, and another order would have others.", "The couplings are from the energies of collinear orders, with the relaxed crystal held. 17 runs were made, in cells of up to 32 atoms. The k-meshes have 16 to 36 points.", "The Curie–Weiss temperature is much rougher than an ordering temperature, and can have the wrong sign where couplings compete.", "A coupling's neighbours are the number of such pairs that an atom of its first site has, on average.", "With the same couplings, quantum spins S would have mean-field and Curie–Weiss temperatures (S + 1)/S times as large as these classical ones.", "With a U the couplings and magnons may still be too strong. Classical spins order too low, which can hide that in the temperature.", "The remaining notes are on the crystal's structure and ground state.", "In our tests on five chlorides and bromides, the gap in r²SCAN with a U was up to 1.5 eV too narrow. We have tested no fluoride, whose gap may be several eV too narrow.", "r²SCAN+U can choose the wrong magnetic order, or give one to a crystal that really has none.", "With a U, an order of the d orbitals can distort a crystal far more than it really does."], "caution": "Some of these results are doubtful; see the notes after them.", "values": {"neel_temperature_K": 9.4, "mean_field_temperature_K": 12, "curie_weiss_temperature_K": 9.3, "model_keeps_the_order": true, "magnon_bandwidth_meV": 4.2, "mean_spins_with_what_they_induce_μB": {"Co": 3.0}, "chief_couplings": [{"pair": "Co–Co", "distance_Å": 5.9, "neighbours": 6, "spins": "67% opposed", "J_meV": -0.06}, {"pair": "Co–Co", "distance_Å": 5.95, "neighbours": 6, "spins": "67% opposed", "J_meV": -0.05}, {"pair": "Co–Co", "distance_Å": 8.38, "neighbours": 6, "spins": "parallel", "J_meV": 0.5}]}, "structure": {"cell": {"a": 5.952, "c": 14.375}, "sites": [["Ce", "3a", 0, 0, 0], ["Co", "3b", 0, 0, 0.5], ["F", "18h", 0.1613, 0.8387, 0.5797]], "relaxed_in": "r²SCAN+U (U = 1 eV on Ce and 2.3 eV on Co)", "starting_structure": "a calculated one from the Alexandria database"}, "ground_state": {"method": "r²SCAN+U", "program": "dft", "energy_above_hull_meV_per_atom": 48, "magnetic_order": "antiferromagnetic", "kind_of_order_is_decided_in_this_method": false}, "notes_on_the_results": {"notes": ["They are fitted to E = −Σ J e·e over pairs of unit vectors, so a positive J favours parallel spins. There are 6 couplings, out to 8.4 Å, which take in those of longer bonds. The fit misses the energies by 0.00 meV per spin, where those energies span 3.1 meV per spin.", "All of one atom's couplings add up to: Co +3.22 meV. In such a sum each counts as positive where it favours this order. In the model, parallel spins lie 0.41 meV per spin above this order, with the structure held.", "This order isn't quite stable in the model, but cooling it in UppASD finds nothing that is lower by a thousandth of its energy.", "The order's stiffness depends on distant couplings, which stand in for all longer ones, so the Monte Carlo's figure is rough.", "The magnons are from linear spin-wave theory without anisotropy, and long waves travel at 0.58 km/s. But the long waves depend too much on distant couplings for that to be given as a value.", "The remaining notes are on the crystal's structure and ground state.", "The crystal's structure is within 0.1 Å of space group Fm-3m.", "The crystal's relaxation began in space group Fm-3m with 8 atoms in the primitive cell, and didn't keep that symmetry.", "The magnetic order is undecided, since the lowest states are too close to rank with confidence.", "The gap depends on the order: in r²SCAN+U and on the same k-points, another state, with a net moment of 3.0 μB per formula unit, has a gap that is 0.06 eV narrower."]}, "run_times": {"this_property": ["r²SCAN+U single point, 2 runs (16 atoms, 36 k-points, spin-polarised): 55 to 58 s each on 4 vCPUs (Intel Xeon).", "r²SCAN+U single point, 15 runs (32 atoms, spin-polarised): from 16 s (18 k-points) to 67 s (3×3×3 k-mesh) on 16 vCPUs, summing to 10 min.", "UppASD, classical Heisenberg Monte Carlo temperature scan with the model's ground state and spin waves (2 spins and 18 couplings per cell, supercells of some thousands of spins): 17 s on 16 vCPUs (Intel Xeon).", "Together these used 2.9 vCPU-hours."]}}